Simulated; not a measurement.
{"material": "Cmcm ZrSi(010) on R-3m Sb(0001)", "family": "joints between two conductors", "design": {"substrate": "Sb", "film": "ZrSi", "fit": 1}, "method": "One abrupt interface between two stoichiometric slabs in vacuum, at 0 K, with the film strained to the substrate. Indices are on the axes of each space group's standard setting. Each crystal was relaxed beforehand in r²SCAN+rVV10 in VASP. The learned potential PET-MAD ranked its faces and endings, and with D3 chose the arrangement, and but for magnetic metals and some other magnets set the film's thinning and inner displacements and each slab's far face, which DFT holds as they are. r²SCAN+rVV10 in our DFT code (PAW, 480 eV, dipole correction) relaxed up to 6 Å on each side of the interface, and the same atoms of each slab alone, for up to three pairs of endings. The values are those of the pair with the highest work of separation less the cost of its two cuts, which is the potential's less what the bare slabs gain in DFT.", "check_against_measurements": {"summary": "The works were compared with published values for 30 pairs. The 6 pairs of solid elements, whose values rest on estimated surface energies, were 0.27 J/m² off (root mean square), but the 24 of a metal on a carbide, nitride or boride, mostly measured as liquid drops and then raised by 28% (the median by which the solid metals' calculated surface energies exceed their liquids' measured surface tensions), were 1.3 J/m² too high on average, and their differences hardly beat predicting none (1.15 against 1.26 J/m²). The work functions of 41 faces, nearly all of elements, were 0.31 eV off, and 0.11 eV too low on average. Works between other compounds, and the distance, are unchecked. About a fifth of the library was added after this comparison: most of its magnets, ordered alloys and semimetals, every crystal of over 24 atoms, and those with Pr, Nd or a noble gas.", "properties": {"work of separation": {"bar": "missed, with an error in a change of 1.18 J/m², against a bar of 0.45 and 1.44 for predicting no change", "least_change_taken_as_resolved": "1.45 J/m²"}, "contact potential": {"bar": "missed, with an error in a change of 0.41 eV, against a bar of 0.30 and 0.82 for predicting no change", "least_change_taken_as_resolved": "0.45 eV"}}}, "warnings": ["Nothing tests how far the two crystals would react in time, or whether this interface could be grown. Other faces, endings or oxygen contents can give very different values."], "caution": "Some of these results are doubtful; see the notes after them.", "substrate": {"formula": "Sb", "space_group": "R-3m", "lattice_lengths_A": [4.33, 4.33, 11.337], "face": "(0001)", "cells_in_the_ending": 1, "outer_planes_before_relaxing": "Sb, Sb at 1.5 Å", "bare_work_function_eV": 4.26}, "film": {"formula": "ZrSi", "space_group": "Cmcm", "lattice_lengths_A": [3.763, 9.933, 3.751], "face": "(010)", "cells_in_the_ending": 1, "outer_planes_before_relaxing": "Si, Zr at 0.7 Å, Zr at 2.7 Å", "on_the_relaxed_bare_face": "each element's outermost atom lies at a depth of 0.0 Å for Si and 0.5 Å for Zr", "note": "The lattice lengths are the unstrained crystal's, and the bare levels the strained film's.", "bare_work_function_eV": 4.54}, "fit": "8 cells of ZrSi(010) on 7 of Sb(0001), with [001] along [10-10], in 113.6 Å² and 152 atoms; the film is strained by +0.7% and +0.0% in the plane and +0.0% along its normal", "values": {"work_of_separation_J_per_m2": 0.9, "shortest_distance_across_A": 2.7, "contact_potential_eV": 0.28}, "standard_errors": {}, "definitions": {"work_of_separation_J_per_m2": "The energy to part the interface into two relaxed slabs, with the film still strained.", "shortest_distance_across_A": "The shortest distance between an atom of the substrate and one of the film.", "contact_potential_eV": "The film's work function less the substrate's, on the bare faces that join."}, "search": ["the learned potential PET-MAD, with D3's dispersion, relaxed 32 placings, and has a work of separation of 1.11 J/m² for this one", "Sb ends, before relaxing and in one cell of its face, in Sb, Sb at 1.5 Å", "ZrSi ends, before relaxing and in one cell of its face, in Si, Zr at 0.7 Å, Zr at 2.7 Å"], "other_endings": [], "bonding": "shortest distance across 2.70 Å (Si–Sb, the film's atom first); contacts within 1.17 times their covalent radii and 0.7 Å of both atoms' shortest: Si–Sb 3.5 per nm² at 2.70–2.78 Å, Zr–Sb 7.9 per nm² at 2.95–3.30 Å", "structure": {"cell_A": [[0.0, 7.499, 0.0], [-15.154, -3.75, 0.0], [0.0, 0.0, 43.2]], "symbols": "Sb Sb Sb Sb Sb Sb Sb Sb Sb Sb Sb Sb Sb Sb Sb Sb Sb Sb Sb Sb Sb Sb Sb Sb Sb Sb Sb Sb Sb Sb Sb Sb Sb Sb Sb Sb Sb Sb Sb Sb Sb Sb Sb Sb Sb Sb Sb Sb Sb Sb Sb Sb Sb Sb Sb Sb Si Zr Zr Si Si Zr Zr Si Si Zr Zr Si Si Zr Zr Si Si Zr Zr Si Si Zr Zr Si Si Zr Zr Si Si Zr Zr Si Si Zr Zr Si Si Zr Zr Si Si Zr Zr Si Si Zr Zr Si Si Zr Zr Si Si Zr Zr Si Si Zr Zr Si Si Zr Zr Si Si Zr Zr Si Si Zr Zr Si Si Zr Zr Si Si Zr Zr Si Si Zr Zr Si Si Zr Zr Si Si Zr Zr Si Si Zr Zr Si", "substrate_atoms": 56, "positions_from_the_learned_potential_A": [[-12.99, 0.01, 7.51], [-10.82, 1.25, 9.01], [-12.98, 2.5, 11.33], [-10.82, 3.75, 12.82], [-10.82, 1.25, 15.08], [-12.96, 2.52, 16.59], [-12.97, -0.03, 18.76], [-10.86, 1.24, 20.34], [-8.66, 0.01, 7.51], [-6.49, 1.25, 9.01], [-8.65, 2.5, 11.33], [-6.49, 3.75, 12.82], [-6.49, 1.25, 15.08], [-8.61, 2.53, 16.63], [-8.64, -0.02, 18.75], [-6.45, 1.22, 20.18], [-10.82, 3.75, 7.51], [-8.66, 5.0, 9.01], [-10.82, -1.25, 11.33], [-8.66, -0.0, 12.82], [-8.66, 5.0, 15.08], [-10.89, -1.22, 16.63], [-10.84, 3.73, 18.76], [-8.63, 5.0, 20.35], [-4.33, 0.01, 7.51], [-2.16, 1.25, 9.01], [-4.32, 2.5, 11.33], [-2.16, 3.75, 12.82], [-2.16, 1.25, 15.08], [-4.3, 2.5, 16.63], [-4.31, -0.04, 18.7], [-2.17, 1.22, 20.16], [-6.49, 3.75, 7.51], [-4.33, 5.0, 9.01], [-6.49, -1.25, 11.33], [-4.33, -0.0, 12.82], [-4.33, 5.0, 15.08], [-6.53, -1.24, 16.59], [-6.51, 3.72, 18.76], [-4.27, 5.0, 20.52], [-15.15, -3.74, 7.51], [-12.99, -2.49, 9.01], [-15.15, -1.25, 11.33], [-12.99, -0.0, 12.82], [-12.99, -2.5, 15.08], [-0.04, 2.5, 16.63], [-0.02, 7.46, 18.7], [-13.03, -2.53, 20.19], [-2.16, 3.75, 7.51], [-15.15, 1.25, 9.01], [-2.16, 6.25, 11.33], [-0.0, 7.5, 12.82], [-15.15, 1.25, 15.08], [-2.17, 6.25, 16.56], [-2.17, 3.7, 18.74], [-0.08, 5.0, 20.52], [-5.97, 1.14, 35.69], [-4.08, -0.74, 35.18], [-5.97, 1.14, 32.99], [-4.07, -0.73, 32.4], [-4.07, 1.14, 30.84], [-5.97, -0.73, 30.17], [-4.07, 1.14, 28.09], [-5.97, -0.73, 27.42], [-5.97, 1.14, 25.85], [-4.08, -0.74, 25.27], [-6.01, 1.15, 23.08], [-4.08, -0.68, 22.56], [-2.18, 1.14, 35.69], [-0.29, 6.76, 35.18], [-2.18, 1.14, 32.99], [-0.29, 6.77, 32.4], [-0.29, 1.14, 30.84], [-2.18, 6.77, 30.17], [-0.29, 1.14, 28.09], [-2.18, 6.77, 27.42], [-2.18, 1.15, 25.85], [-0.28, 6.76, 25.27], [-2.18, 1.16, 23.08], [-0.29, 6.81, 22.56], [-13.55, -2.61, 35.69], [-11.65, 3.01, 35.18], [-13.54, -2.61, 32.99], [-11.65, 3.02, 32.4], [-11.65, -2.61, 30.84], [-13.55, 3.02, 30.17], [-11.65, -2.6, 28.09], [-13.55, 3.02, 27.42], [-13.55, -2.6, 25.85], [-11.65, 3.01, 25.28], [-13.51, -2.6, 23.08], [-11.65, 3.04, 22.55], [-9.76, 4.89, 35.69], [-7.86, 3.01, 35.18], [-9.76, 4.89, 32.99], [-7.86, 3.02, 32.4], [-7.86, 4.89, 30.84], [-9.76, 3.02, 30.17], [-7.86, 4.89, 28.09], [-9.76, 3.02, 27.42], [-9.76, 4.89, 25.87], [-7.87, 3.02, 25.27], [-9.74, 4.89, 23.12], [-7.89, 2.99, 22.54], [-5.97, 4.89, 35.69], [-4.08, 3.01, 35.18], [-5.97, 4.89, 32.99], [-4.07, 3.02, 32.4], [-4.07, 4.89, 30.84], [-5.97, 3.02, 30.17], [-4.07, 4.89, 28.09], [-5.97, 3.02, 27.42], [-5.97, 4.89, 25.86], [-4.08, 3.03, 25.25], [-5.99, 4.9, 23.1], [-4.09, 2.98, 22.51], [-2.18, 4.89, 35.69], [-0.29, 3.01, 35.18], [-2.18, 4.89, 32.99], [-0.29, 3.02, 32.4], [-0.29, 4.89, 30.84], [-2.18, 3.02, 30.17], [-0.29, 4.89, 28.09], [-2.18, 3.02, 27.42], [-2.18, 4.89, 25.84], [-0.28, 3.03, 25.25], [-2.18, 4.9, 23.07], [-0.27, 2.98, 22.52], [-13.55, 1.14, 35.69], [-11.65, -0.74, 35.18], [-13.54, 1.14, 32.99], [-11.65, -0.73, 32.4], [-11.65, 1.14, 30.84], [-13.55, -0.73, 30.17], [-11.65, 1.14, 28.09], [-13.55, -0.73, 27.42], [-13.54, 1.14, 25.86], [-11.65, -0.73, 25.27], [-13.53, 1.15, 23.1], [-11.63, -0.76, 22.54], [-9.76, 1.14, 35.69], [-7.86, -0.74, 35.18], [-9.76, 1.14, 32.99], [-7.86, -0.73, 32.4], [-7.86, 1.14, 30.84], [-9.76, -0.73, 30.17], [-7.86, 1.14, 28.09], [-9.76, -0.73, 27.42], [-9.75, 1.14, 25.86], [-7.86, -0.74, 25.28], [-9.79, 1.14, 23.11], [-7.87, -0.71, 22.55]], "relaxed_positions_A": [[-12.99, 0.01, 7.51], [-10.82, 1.25, 9.01], [-12.98, 2.5, 11.33], [-10.82, 3.75, 12.82], [-10.82, 1.25, 15.08], [-12.98, 2.5, 16.58], [-12.9, -0.01, 18.83], [-10.74, 1.24, 20.32], [-8.66, 0.01, 7.51], [-6.49, 1.25, 9.01], [-8.65, 2.5, 11.33], [-6.49, 3.75, 12.82], [-6.49, 1.25, 15.08], [-8.62, 2.52, 16.64], [-8.61, -0.04, 18.71], [-6.45, 1.2, 20.19], [-10.82, 3.75, 7.51], [-8.66, 5.0, 9.01], [-10.82, -1.25, 11.33], [-8.66, 0.0, 12.82], [-8.66, 5.0, 15.08], [-10.87, -1.23, 16.64], [-10.87, 3.71, 18.71], [-8.73, 4.98, 20.34], [-4.33, 0.01, 7.51], [-2.16, 1.25, 9.01], [-4.32, 2.5, 11.33], [-2.16, 3.75, 12.82], [-2.16, 1.25, 15.08], [-4.3, 2.47, 16.67], [-4.32, -0.03, 18.7], [-2.17, 1.21, 20.16], [-6.49, 3.75, 7.51], [-4.33, 5.0, 9.01], [-6.49, -1.25, 11.33], [-4.33, 0.0, 12.82], [-4.33, 5.0, 15.08], [-6.51, -1.25, 16.58], [-6.59, 3.72, 18.81], [-4.27, 4.97, 20.63], [-15.15, -3.74, 7.51], [-12.99, -2.49, 9.01], [-15.15, -1.25, 11.33], [-12.99, 0.0, 12.82], [-12.99, -2.5, 15.08], [-0.04, 2.46, 16.67], [-0.02, 7.48, 18.69], [-13.04, -2.54, 20.2], [-2.16, 3.75, 7.51], [-15.15, 1.25, 9.01], [-2.16, 6.25, 11.33], [0.0, 7.5, 12.82], [-15.15, 1.25, 15.08], [-2.16, 6.23, 16.56], [-2.18, 3.71, 18.78], [-0.09, 4.97, 20.64], [-5.97, 1.13, 35.79], [-4.08, -0.75, 35.29], [-5.97, 1.13, 33.1], [-4.08, -0.74, 32.5], [-4.08, 1.13, 30.94], [-5.97, -0.74, 30.27], [-4.08, 1.14, 28.19], [-5.97, -0.74, 27.53], [-5.97, 1.13, 25.91], [-4.08, -0.75, 25.34], [-6.02, 1.15, 23.12], [-4.08, -0.69, 22.62], [-2.18, 1.13, 35.79], [-0.29, 6.75, 35.29], [-2.18, 1.13, 33.1], [-0.29, 6.76, 32.5], [-0.29, 1.13, 30.94], [-2.18, 6.76, 30.27], [-0.29, 1.14, 28.19], [-2.18, 6.76, 27.53], [-2.18, 1.14, 25.91], [-0.29, 6.74, 25.34], [-2.18, 1.16, 23.11], [-0.28, 6.81, 22.62], [-13.55, -2.62, 35.79], [-11.66, 3.0, 35.29], [-13.55, -2.62, 33.1], [-11.65, 3.01, 32.5], [-11.65, -2.62, 30.94], [-13.55, 3.01, 30.27], [-11.65, -2.61, 28.19], [-13.55, 3.01, 27.53], [-13.55, -2.61, 25.91], [-11.65, 3.01, 25.36], [-13.5, -2.6, 23.12], [-11.65, 3.03, 22.64], [-9.76, 4.88, 35.79], [-7.87, 3.0, 35.29], [-9.76, 4.88, 33.1], [-7.87, 3.01, 32.5], [-7.86, 4.88, 30.94], [-9.76, 3.01, 30.27], [-7.86, 4.89, 28.19], [-9.76, 3.01, 27.53], [-9.76, 4.88, 25.93], [-7.87, 3.01, 25.36], [-9.74, 4.89, 23.17], [-7.89, 3.0, 22.62], [-5.97, 4.88, 35.79], [-4.08, 3.0, 35.29], [-5.97, 4.88, 33.1], [-4.08, 3.01, 32.5], [-4.08, 4.88, 30.94], [-5.97, 3.01, 30.27], [-4.08, 4.89, 28.19], [-5.97, 3.01, 27.53], [-5.97, 4.88, 25.95], [-4.08, 3.02, 25.32], [-6.01, 4.89, 23.22], [-4.09, 2.99, 22.58], [-2.18, 4.88, 35.79], [-0.29, 3.0, 35.29], [-2.18, 4.88, 33.1], [-0.29, 3.01, 32.5], [-0.29, 4.88, 30.94], [-2.18, 3.01, 30.27], [-0.29, 4.89, 28.19], [-2.18, 3.01, 27.53], [-2.18, 4.88, 25.93], [-0.29, 3.02, 25.32], [-2.18, 4.89, 23.19], [-0.27, 2.99, 22.57], [-13.55, 1.13, 35.79], [-11.66, -0.75, 35.29], [-13.55, 1.13, 33.1], [-11.65, -0.74, 32.5], [-11.65, 1.13, 30.94], [-13.55, -0.74, 30.27], [-11.65, 1.14, 28.19], [-13.55, -0.74, 27.53], [-13.55, 1.13, 25.95], [-11.65, -0.74, 25.36], [-13.51, 1.14, 23.23], [-11.63, -0.75, 22.63], [-9.76, 1.13, 35.79], [-7.87, -0.75, 35.29], [-9.76, 1.13, 33.1], [-7.87, -0.74, 32.5], [-7.86, 1.13, 30.94], [-9.76, -0.74, 30.27], [-7.86, 1.14, 28.19], [-9.76, -0.74, 27.53], [-9.76, 1.13, 25.93], [-7.86, -0.74, 25.36], [-9.79, 1.14, 23.16], [-7.87, -0.72, 22.64]], "largest_force_eV_per_A": 0.035}, "notes_on_the_results": {"warnings": ["Sb has few states at its Fermi level, which its faces, strain or doping can therefore move, and it's calculated without spin–orbit coupling."]}, "run_times": ["structure search with the learned potential PET-MAD and D3 (152 atoms): 278 s on 16 vCPUs (AMD EPYC).", "r²SCAN+rVV10 relaxation of a slab in our DFT code, 3 runs (56 to 152 atoms): 74 to 341 s each on 16 vCPUs (Intel Xeon).", "r²SCAN+rVV10 single point of a slab in our DFT code (152 atoms): 497 s on 60 vCPUs (AMD EPYC).", "r²SCAN+rVV10 single point of a slab in our DFT code, 2 runs (56 to 96 atoms): 187 to 320 s each on 16 vCPUs (Intel Xeon)."]}